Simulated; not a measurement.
{"formula": "ErAsTe", "space_group": "Pnma", "property": "Bader charges", "method": {"name": "r²SCAN, with Bader's analysis of the density", "program": "our DFT code", "known_error": "In our tests on ten compounds of lanthanides with 4f in the core, our DFT code's charge on the lanthanide was 0.03 to 0.08 e higher than VASP's, and no other element's differed by more."}, "notes": ["A Bader charge is not an oxidation state: in a salt it's usually smaller, and in an alloy it also counts how the atoms share the space.", "Our own script averages the atoms' charges, and gives any maximum of the density on a bond between two like atoms of a non-metal or metalloid to those atoms.", "The values leave out spin–orbit coupling.", "The remaining notes are on the crystal's structure and ground state.", "Er is calculated as trivalent, with its 4f electrons held in the core, so their moment and levels are left out. Its PAW file is pslibrary's, regenerated with an added f projector that was set by agreement with VASP.", "The ground state's values with spin–orbit coupling are our DFT code's without it, plus the changes that VASP finds in r²SCAN, since our DFT code can't add it with our PAW files that hold 4f electrons in the core."], "caution": "The crystal's structure or ground state is in some doubt; see the notes after the results.", "values": {"mean_charges_e": {"Er": 1.73, "As": -0.65, "Te": -1.08}, "mean_basin_volumes_Å3": {"Er": 15.9, "As": 24.2, "Te": 34.0}}, "structure": {"cell": {"a": 7.479, "b": 4.028, "c": 9.842}, "sites": [["Er", "4c", 0.2325, 0.25, 0.1583], ["As", "4c", 0.0969, 0.25, 0.4604], ["Te", "4c", 0.0835, 0.25, 0.851]], "relaxed_in": "r²SCAN", "starting_structure": "a measured one from the Crystallography Open Database"}, "ground_state": {"method": "r²SCAN", "program": "our DFT code", "energy_above_hull_meV_per_atom": 0, "magnetic_order_without_4f_moments": "none"}, "notes_on_the_results": {"notes": ["The remaining notes are on the crystal's structure and ground state.", "Learned potentials relaxed some other structures of this formula and put them higher, and DFT didn't calculate them, so one may still be lower.", "The ground state's band edges weren't searched for again with spin–orbit coupling, so its gap with that may be too wide.", "Without spin–orbit coupling, a narrow gap in r²SCAN of a compound of Sb, Te, Hg or Tl can be too wide as well as too narrow."]}, "run_times": {"this_property": ["Our DFT code, r²SCAN single point with Bader charges (12 atoms, 126 k-points): 34 s on 4 vCPUs (AMD EPYC)."]}}